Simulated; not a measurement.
{"formula": "ZnGa2Se4", "space_group": "I-4", "property": "relaxed structure and ground state", "method": {"name": "optB88-vdW", "program": "VASP 6.6.1", "in_general": "The crystal is relaxed with density functional theory in VASP, a plane-wave PAW code, using optB88-vdW, a nonlocal van der Waals functional, with spin. DFT starts from a learned potential's guess (PET-MAD or PET-OMat) where that lies near the starting structure, and from the starting structure too where the guess goes far. A few collinear magnetic orders are tried wherever a moment survives, and the relaxation keeps the starting symmetry unless such an order lowers it. All this is at 0 K, for perfectly ordered crystals, without zero-point energy, spin–orbit coupling or a Hubbard U. VASP gives the energies, forces and stresses, and our own optimiser moves the atoms and the cell, with the stress corrected for the finite cutoff."}, "structure": {"cell": {"a": 5.589, "c": 11.027}, "sites": [["Zn", "2a", 0, 0, 0], ["Ga", "2b", 0, 0, 0.5], ["Ga", "2c", 0, 0.5, 0.25], ["Se", "8g", 0.2309, 0.2636, 0.6345]], "relaxed_in": "optB88-vdW", "starting_structure": "a calculated one from the Materials Project", "before_relaxation": {"space_group": "I-4", "cell": {"a": 5.561, "c": 10.953}, "sites": [["Zn", "2a", 0, 0, 0], ["Ga", "2b", 0, 0, 0.5], ["Ga", "2c", 0, 0.5, 0.25], ["Se", "8g", 0.2357, 0.2572, 0.6322]]}}, "values": {"volume_Å3_per_atom": 24.6, "density_g_per_cm3": 5.02, "formation_energy_eV_per_atom": -0.645, "band_gap_eV": 1.27, "least_direct_gap_eV": 1.27, "magnetic_order": "none"}, "notes_on_the_results": {"notes": ["Relaxed ZnGa₂Se₄: space group I-4, 7 atoms in the primitive cell, 24.60 Å³ per atom, 5.02 g/cm³", "Neighbours: Zn has 4 Se at 2.49 Å [ZnSe₄ tetrahedron]. Ga1 has 4 Se at 2.46 Å [GaSe₄ tetrahedron]. Ga2 has 4 Se at 2.46 Å [GaSe₄ tetrahedron, angles 106 to 118°]. Se has 2 Ga at 2.46 Å and 1 Zn at 2.49 Å. The shortest Zn–Ga distance is 3.93 Å and Ga–Ga 3.93 Å.", "Formation energy: −0.645 eV per atom, from hcp Zn (space group P6_3/mmc), α-Ga (space group Cmce) and trigonal Se (space group P3_121).", "Magnetism: no moments survive from a start with parallel spins.", "Band gap (optB88-vdW): 1.27 eV, direct, at Γ."]}, "run_times": {"this_calculation": ["VASP, optB88-vdW single point, 2 runs (7 atoms): 28 s (32 k-points, spin-polarised, light settings) and 33 s (128 k-points) on 16 vCPUs (AMD EPYC).", "The learned potential PET-OMat, finite-difference Hessian to precondition DFT's relaxation (7 atoms): 11 s on 4 vCPUs (AMD EPYC).", "VASP, optB88-vdW relaxation (7 atoms, 32 k-points, 3 steps): 51 s on 16 vCPUs (Intel Xeon).", "VASP, optB88-vdW single point with band energies (7 atoms, 4×4×4 k-mesh, bands at 52 k-points): 39 s on 16 vCPUs (AMD EPYC).", "Together these used 41 vCPU-minutes."]}}